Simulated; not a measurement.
{"formula": "NiWO4", "space_group": "P2/c", "property": "the phonon spectrum, its stability, and the vibrational entropy and zero-point energy", "method": {"name": "harmonic phonons, starting from the crystal as relaxed in r²SCAN+U (U = 2.4 eV on Ni and 3 eV on W)", "program": "dft", "settings": {"functional": "PBEsol"}, "run_in": "PBEsol", "as_run": ["The crystal was first relaxed again in that method, from 10.72 to 10.35 Å³ per atom. Its largest moment there is 1.43 μB, where r²SCAN+U gave 1.70.", "The LO–TO splitting is from Born charges and ε∞ found by perturbation theory with PBEsol."], "by_quantity": ["standard entropy: PBEsol, harmonic, at 298 K, on the crystal relaxed again in that", "heat capacity: PBEsol, harmonic, at constant volume, at 298 K, on the crystal relaxed again in that", "highest phonon at Γ without LO–TO splitting: PBEsol, harmonic, on the crystal relaxed again in that"], "in_general": "Force constants come from frozen waves, after relaxing the crystal again if the functional is another, and the LO–TO splitting from Born charges. Anharmonicity is left out, so a structure that heat keeps stable can have imaginary modes. Soft modes depend strongly on the cell, and therefore on the functional. Nine in ten simple crystals' entropies lie within 6% of measured ones (76 tests; CRC Handbook; Robie and Hemingway, 1995). The DFT code gives the forces and Born charges. Our own scripts find the force constants and frequencies at the calculated wavevectors. phonopy interpolates between them, and the scripts sum over its modes."}, "notes": ["Dispersion: every mode's frequency in cm⁻¹ along three lines from Γ, in the reciprocal axes of the conventional cell, up to the wave that doubles the primitive cell. A point with * is interpolated. At ζ = 0 the modes have the field of a long wave along that line. On a superlattice under 10 Å across, a low mode with * can be off by half or more, as one was in HfVGe."], "structure": {"cell": {"a": 4.611, "b": 5.674, "c": 4.918, "beta": 89.97}, "sites": [["Ni", "2e", 0, 0.1581, 0.25], ["W", "2f", 0.5, 0.6799, 0.25], ["O", "4g", 0.2421, 0.1227, 0.5967], ["O", "4g", 0.2809, 0.392, 0.068]], "relaxed_in": "r²SCAN+U (U = 2.4 eV on Ni and 3 eV on W)", "starting_structure": "a measured one from the Crystallography Open Database"}, "values": {"has_no_imaginary_phonon_by_PBEsol": true, "lowest_optical_phonon_at_Γ_(negative_if_imaginary)_by_PBEsol_in_cm⁻¹": 101, "highest_phonon_at_Γ_without_the_LO_shift_by_PBEsol_in_cm⁻¹": 823, "lowest_phonon_among_the_waves_that_double_the_cell_(negative_if_imaginary)_by_PBEsol_in_cm⁻¹": 54, "most_imaginary_phonon_(negative_or_0_if_there_is_none)_by_PBEsol_in_cm⁻¹": 0, "top_of_the_phonon_spectrum_by_PBEsol_in_cm⁻¹": 834, "mean_phonon_frequency_by_PBEsol_in_cm⁻¹": 381, "ratio_of_the_lowest_phonon_gap's_upper_edge_to_its_lower_(1_if_there_is_no_gap)_by_PBEsol": 1, "zero-point_energy_by_PBEsol_in_meV_per_atom": 70.9, "vibrational_entropy_at_298_K_by_PBEsol_in_J/(K·mol_of_atoms)": 17.9, "harmonic_heat_capacity_at_298_K_by_PBEsol_in_J/(K·mol_of_atoms)": 18.5}, "notes_on_the_results": {"notes": ["Harmonic phonons with PBEsol, by frozen waves at 8 distinct wavevectors, interpolated by phonopy from a superlattice that is at least 9 Å across. The crystal was first relaxed again in that method, from 10.72 to 10.35 Å³ per atom. Its largest moment there is 1.43 μB, where r²SCAN+U gave 1.70. The LO–TO splitting is from Born charges and ε∞ found by perturbation theory with PBEsol.", "Structure in PBEsol: {\"group\": \"P2/c\", \"cell\": {\"a\": 4.524, \"b\": 5.616, \"c\": 4.888, \"beta\": 89.88}, \"sites\": [[\"Ni\", \"2e\", 0, 0.1532, 0.25], [\"W\", \"2f\", 0.5, 0.6779, 0.25], [\"O\", \"4g\", 0.2375, 0.12, 0.5925], [\"O\", \"4g\", 0.2755, 0.3903, 0.0725]]} Neighbours: Ni has 6 O (2 at 2.00 and 4 at 2.02 Å) [NiO₆ octahedron, angles 81 to 97°]. W has 6 O (2 at 1.81, 2 at 1.91 and 2 at 2.10 Å) [WO₆ octahedron, uneven bonds, angles 76 to 103°]. O1 has 1 W at 1.81 Å and 2 Ni at 2.00 and 2.02 Å. O2 has 2 W at 1.91 and 2.10 Å and 1 Ni at 2.02 Å. The shortest Ni–Ni distance is 2.99 Å, W–W 3.16 Å and Ni–W 3.46 Å.", "Stability: no mode is imaginary at the wavevectors that were calculated, and the interpolation finds none between them, though it can miss a weak instability to a uniform strain.", "At Γ the optical modes are at 101, 144, 173, 182, 203, 219, 225, 231, 239, 259, 277, 297, 315, 324, 325, 329, 340, 366, 386, 411, 443, 454, 483, 492, 535, 536, 641, 653, 672, 701, 740, 808 and 823 cm⁻¹. That is without the field of a longitudinal wave, which raises no mode above the highest. The whole spectrum's top is 834 cm⁻¹.", "On the zone's boundary, where a wave doubles the cell, the lowest mode at each point is 54 cm⁻¹ at q = (0, 1/2, 0), 84 cm⁻¹ at q = (1/2, 0, 0), 88 cm⁻¹ at q = (0, 0, 1/2), 95 cm⁻¹ at q = (1/2, 1/2, 0), 98 cm⁻¹ at q = (0, 1/2, 1/2), 98 cm⁻¹ at q = (1/2, 0, 1/2) and 102 cm⁻¹ at q = (1/2, 1/2, 1/2). The softest has 76% of its kinetic energy on W and 16% on Ni, and moves the atoms mostly along a. W moves furthest. Here q is in the reciprocal axes of the conventional cell.", "The spectrum has no gap wider than 6 cm⁻¹.", "The mean frequency is 381 cm⁻¹. By element it is 223 for Ni, 186 for W and 470 for O. At 298 K the root-mean-square displacement along one axis, averaged over all directions, is 0.065 Å for Ni, 0.057 Å for W and 0.074 Å for O. On a superlattice under 10 Å across they may be off by 5% or more, since it has few of the long waves on which they rest.", "The zero-point energy is 70.9 meV per atom, and the vibrational free energy, with it, is 47 meV per atom at 298 K, −34 at 600 K and −197 at 1000 K. At 298 K the entropy is 17.9 and the heat capacity at constant volume 18.5 J/(K·mol of atoms), which is 74% of 3R. These leave out anharmonicity, thermal expansion and the spins' part.", "Along (ζ, 0, 0), ζ = 0: 0 (×3), 101, 144, 173, 182, 203, 225, 226, 231, 240, 260, 296, 297, 315, 325, 325, 329, 340, 366, 386, 411, 443, 461, 483, 492, 536, 553, 641, 653, 672, 740, 773, 808, 823; ζ = 1/4*: 53, 61, 94, 105, 138, 184, 185, 198, 204, 219, 230, 247, 262, 292, 299, 305, 310, 320, 324, 340, 374, 404, 405, 443, 457, 465, 499, 535, 568, 641, 654, 664, 730, 779, 814, 817; ζ = 1/2: 84, 92, 104, 136, 145, 172, 177, 201, 207, 210, 223, 246, 261, 282, 294, 298, 300, 312, 342, 345, 366, 404, 423, 445, 446, 452, 502, 536, 583, 642, 654, 655, 723, 789, 800, 823.", "Along (0, ζ, 0), ζ = 0: 0 (×3), 101, 144, 173, 182, 203, 219, 225, 232, 240, 259, 277, 297, 315, 324, 329, 339, 366, 369, 386, 411, 450, 454, 492, 520, 535, 536, 641, 672, 701, 705, 740, 820, 823; ζ = 1/4*: 37, 50, 81, 100, 144, 153, 197, 212, 221, 222, 230, 241, 257, 271, 304, 309, 323, 325, 336, 370, 379, 390, 409, 447, 447, 484, 516, 536, 538, 641, 673, 705, 706, 738, 811, 830; ζ = 1/2: 54, 79, 101, 122, 132, 155, 193, 207, 215, 220, 237, 250, 260, 262, 305, 313, 314, 316, 356, 362, 387, 389, 414, 442, 443, 475, 512, 537, 539, 642, 675, 706, 708, 736, 807, 834.", "Along (0, 0, ζ), ζ = 0: 0 (×3), 101, 144, 173, 189, 203, 220, 225, 231, 240, 277, 283, 297, 315, 325, 329, 340, 366, 383, 386, 411, 443, 454, 483, 492, 536, 623, 641, 653, 672, 738, 740, 808, 823; ζ = 1/4*: 54, 55, 102, 119, 142, 165, 173, 195, 218, 219, 250, 252, 267, 277, 282, 295, 324, 328, 356, 357, 384, 398, 407, 439, 454, 474, 502, 531, 625, 640, 654, 669, 740, 743, 809, 820; ζ = 1/2: 88 (×2), 121 (×2), 152 (×2), 197 (×2), 210 (×2), 251 (×2), 265 (×2), 276 (×2), 330 (×2), 356 (×2), 387 (×2), 426 (×2), 461 (×2), 520 (×2), 633 (×2), 661 (×2), 744 (×2), 814 (×2)."]}, "run_times": {"this_calculation": ["PBEsol single point (24 atoms, 36 k-points, spin-polarised): 10 s on 4 vCPUs (Intel Xeon).", "PBEsol single point, 87 runs (spin-polarised): from 35 s (24 atoms, 192 k-points) to 12 min (48 atoms, 120 k-points) on 16 vCPUs, summing to 6.8 h.", "PBEsol relaxation (24 atoms, 72 k-points, spin-polarised, 9 steps): 3.6 min on 16 vCPUs (Intel Xeon).", "PBEsol single point with band energies, 4 runs (24 atoms, 150 k-points, spin-polarised): from 26 s (bands at 15 k-points) to 93 s (bands at 158 k-points) on 16 vCPUs, summing to 3.0 min.", "PBEsol DFPT permittivity and Born charges with their ground state (24 atoms, 100 k-points, 600-point k-mesh for the field's response in a reduced basis, spin-polarised): 14 min on 16 vCPUs (AMD EPYC).", "phonopy, phonon spectrum and thermal properties from given force constants (12 atoms): 4 s on 4 vCPUs (AMD EPYC).", "phonopy, phonon dispersion from given force constants (12 atoms): 2 s on 4 vCPUs (AMD EPYC).", "Together these used 114 vCPU-hours."]}}